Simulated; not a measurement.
{"formula": "Pt2AgAu", "space_group": "R-3m", "property": "Mössbauer parameters", "of": {"nucleus": "197Au"}, "method": {"name": "r²SCAN", "program": "dft", "known_error": "Those of linear gold(I) were 11 to 38% too small, and those of square-planar gold(III) up to 1.9 mm/s off, most of all where the measured one is near zero."}, "notes": ["Spin–orbit coupling is left out, which can move the gradients at and beside Pt and Au. In our tests it moved some heavy elements' by next to nothing, and Bi's in Bi₂Se₃ by over half."], "caution": "The crystal's structure or ground state is in some doubt; see the notes after the results.", "values": {"sites": {"Au": {"isomer_shift_mm_per_s": null, "quadrupole_splitting_mm_per_s": -0.22, "Vzz_1e21_V_per_m2": -2.09, "asymmetry": 0, "Vzz_axis": "along c"}}}, "structure": {"cell": {"a": 2.803, "c": 28.529}, "sites": [["Pt", "6c", 0, 0, 0.2506], ["Ag", "3a", 0, 0, 0], ["Au", "3b", 0, 0, 0.5]], "relaxed_in": "r²SCAN", "starting_structure": "a calculated one from the Alexandria database"}, "ground_state": {"method": "r²SCAN", "program": "dft", "energy_above_hull_meV_per_atom": 20, "magnetic_order": "none"}, "notes_on_the_results": {"notes": ["The parameters are for atoms at rest. Velocities are for the γ ray of 77.3 keV. The splitting has the sign of eQVzz, for the ground level's tabulated quadrupole moment Q of +547 mb (Stone, IAEA, INDC(NDS)-0833, 2021).", "At Au the isomer shift comes out as −0.99 mm/s.", "By Löwdin's projections in the DFT code, Au's d orbitals hold 9.74 electrons, and dxy + dx²−y² − (dxz + dyz)/2 − dz² is +0.01, with z along the axis of Vzz. These counts move charge from anions to cations, so they compare only between sites with like neighbours, and to about 0.03 electron. A positive imbalance makes Vzz more positive, but uneven p orbitals, which aren't counted, often outweigh it.", "The isomer shift is against a source in Pt, from the density at the nucleus by a straight line that is fitted to the measured shifts of 12 sites. It misses those by nearly a fifth of their range, so the shift isn't given as a value.", "The remaining notes are on the crystal's structure and ground state.", "Another structure of this formula, one from our own calculations in space group P2/m, lies 20 meV per atom below the crystal."]}, "run_times": {"this_property": ["r²SCAN single point with electric field gradients (4 atoms, 16,000 k-points): 97 s on 4 vCPUs (Intel Xeon).", "r²SCAN single point with electric field gradients on a coarser k-mesh as a check (4 atoms, 6,912 k-points): 41 s on 4 vCPUs (Intel Xeon).", "r²SCAN single point (4 atoms, 3,456 k-points): 26 s on 4 vCPUs (AMD EPYC).", "Together these used 11 vCPU-minutes."]}}